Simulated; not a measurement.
{"series": "Selective deposition: Ru(EtCp)₂ [bis(ethylcyclopentadienyl)ruthenium] on a layer of each inhibitor on bare cubic TaN(100), distorted", "what_changes": "the inhibitor", "about": "These values are gathered from the members' own records, and the series may have further members that aren't given here. A pair of members is compared in the methods that have both. The methods disagree on it if two put it in opposite orders, each by more than any stated margin, and it's otherwise too close to tell if one is within that margin. Signs are counted likewise. A percentage is null where the mean size is within the margin. Agreement between methods doesn't show that they're right.", "quantities": [{"quantity": "the whole precursor's adsorption energy on the full layer, in eV"}, {"quantity": "the energy of the fastest reaction's top on the full layer, from the reactants, in eV", "methods_and_checks": ["Plane-wave PAW DFT on slabs in the DFT code. Learned potentials proposed the structures, r²SCAN+rVV10 converged them, and any other method is a single point on those. Energies have no zero-point terms. Each member has the fastest of its searched reactions, by transition-state theory at 250 °C and 10 Pa, so the sort can change along the series. A product can fall back until its by-product leaves, or until a further step uses it up, which is assumed to take a second. An H atom that splits off an arriving molecule on a metal is assumed not to return. The layer is one packing in a small periodic cell, on an ideal slab, and a missing molecule repeats in every cell. A real layer has a range of gaps, and boundaries and dirt, and can spread aside to make room. A co-reactant can also change it, as by hydrolysing a silane's remaining ligands. So these numbers don't say whether a real film grows. No barrier in a layer has been checked against a measurement. Forty cases on layers were searched again, from another seed and with twice the effort. In r²SCAN+rVV10, 76 bound states moved by 0.06 eV on average (5% of the binding), and three were lower by 0.2 to 0.9 eV. 126 reactions' tops moved by 0.15 eV (13% of their mean distance from the gas's level): 12 were lower by 0.2 to 1.3 eV, and 14 higher by 0.2 to 1.0. So the fastest rate at 250 °C moved over a hundredfold on 17 of 75 faces. Both searches share their potentials and their rules for sites, and can miss the same path. These are calculated steps on ideal slabs, and no forecast of whether or where a film grows, even where the methods agree. A rule that we built on such steps called 22 of 50 published cases of selective deposition rightly (44%), where always saying “no selectivity” gets 25. Our TaN(100) has only three planes, which may be too few. "], "members": [{"member": "AcOH [acetic acid]", "note": "Ru(EtCp)₂ → C₁₄H₁₇Ru* + H*, by C–H scission, on the face's metal atoms. Somewhere on its path other bonds changed too, or an inhibitor was pushed up.", "r²SCAN+rVV10": 2.98, "rev-vdW-DF2": 3.25, "optB88-vdW": 2.79}, {"member": "BuSH [butanethiol]", "note": "Ru(EtCp)₂ → C₁₄H₁₇Ru* + H*, by C–H scission, on the face's metal atoms. Its top is a constrained structure, and no saddle. Somewhere on its path other bonds changed too, or an inhibitor was pushed up.", "r²SCAN+rVV10": 4.83, "rev-vdW-DF2": 5.12, "optB88-vdW": 4.74}, {"member": "Si(nPr)(OMe)₃ [trimethoxy(propyl)silane]", "note": "Ru(EtCp)₂ → C₁₄H₁₇Ru* + H*, by C–H scission, on the face's metal atoms.", "r²SCAN+rVV10": 0.4, "rev-vdW-DF2": 0.68, "optB88-vdW": 0.34}, {"member": "SiMe₂(NMe₂)₂ [bis(dimethylamino)dimethylsilane]", "note": "Ru(EtCp)₂ → C₁₄H₁₇Ru* + H*, by C–H scission, with the H going to the face's N. ", "r²SCAN+rVV10": 0.43, "rev-vdW-DF2": 0.76, "optB88-vdW": 0.5}, {"member": "SiMe₃(NMe₂) [(dimethylamino)trimethylsilane]", "note": "Ru(EtCp)₂ → C₁₄H₁₇Ru* + H*, by C–H scission, on the face's metal atoms. The single point of the reaction's top lies 0.06 eV below the run that made its structure, so the two are probably in different electronic states.", "r²SCAN+rVV10": -0.05, "rev-vdW-DF2": 0.23, "optB88-vdW": -0.08}, {"member": "aniline", "note": "Ru(EtCp)₂ → C₁₄H₁₇Ru* + H*, by C–H scission, on the face's metal atoms.", "r²SCAN+rVV10": 1.68, "rev-vdW-DF2": 1.8, "optB88-vdW": 1.54}, {"member": "hexyne [3-hexyne]", "note": "Ru(EtCp)₂ → C₁₄H₁₇Ru* + H*, by C–H scission, on the face's metal atoms.", "r²SCAN+rVV10": 1.8, "rev-vdW-DF2": 2.11, "optB88-vdW": 1.88}, {"member": "pyridine", "note": "Ru(EtCp)₂ → C₁₄H₁₇Ru* + H*, by C–H scission, on the face's metal atoms. Its top is a constrained structure, and no saddle. Somewhere on its path other bonds changed too, or an inhibitor was pushed up.", "r²SCAN+rVV10": 4.58, "rev-vdW-DF2": 4.88, "optB88-vdW": 4.59}]}, {"quantity": "the whole precursor's adsorption energy on the layer with one molecule missing, in eV", "methods_and_checks": ["Plane-wave PAW DFT on slabs in the DFT code. Learned potentials proposed the structures, r²SCAN+rVV10 converged them, and any other method is a single point on those. Energies have no zero-point terms. Each member has the fastest of its searched reactions, by transition-state theory at 250 °C and 10 Pa, so the sort can change along the series. A product can fall back until its by-product leaves, or until a further step uses it up, which is assumed to take a second. An H atom that splits off an arriving molecule on a metal is assumed not to return. The layer is one packing in a small periodic cell, on an ideal slab, and a missing molecule repeats in every cell. A real layer has a range of gaps, and boundaries and dirt, and can spread aside to make room. A co-reactant can also change it, as by hydrolysing a silane's remaining ligands. So these numbers don't say whether a real film grows. No barrier in a layer has been checked against a measurement. Forty cases on layers were searched again, from another seed and with twice the effort. In r²SCAN+rVV10, 76 bound states moved by 0.06 eV on average (5% of the binding), and three were lower by 0.2 to 0.9 eV. 126 reactions' tops moved by 0.15 eV (13% of their mean distance from the gas's level): 12 were lower by 0.2 to 1.3 eV, and 14 higher by 0.2 to 1.0. So the fastest rate at 250 °C moved over a hundredfold on 17 of 75 faces. Both searches share their potentials and their rules for sites, and can miss the same path. These are calculated steps on ideal slabs, and no forecast of whether or where a film grows, even where the methods agree. A rule that we built on such steps called 22 of 50 published cases of selective deposition rightly (44%), where always saying “no selectivity” gets 25. Our TaN(100) has only three planes, which may be too few. "], "members": [{"member": "AcOH [acetic acid]", "r²SCAN+rVV10": -1.01, "rev-vdW-DF2": -0.85, "optB88-vdW": -1.18}, {"member": "BuSH [butanethiol]", "r²SCAN+rVV10": -0.75, "rev-vdW-DF2": -0.63, "optB88-vdW": -0.92}, {"member": "Si(nPr)(OMe)₃ [trimethoxy(propyl)silane]", "r²SCAN+rVV10": -1.03, "rev-vdW-DF2": -0.69, "optB88-vdW": -1.1}, {"member": "SiMe₂(NMe₂)₂ [bis(dimethylamino)dimethylsilane]", "r²SCAN+rVV10": -1.35, "rev-vdW-DF2": -0.91, "optB88-vdW": -1.39}, {"member": "SiMe₃(NMe₂) [(dimethylamino)trimethylsilane]", "r²SCAN+rVV10": -1.12, "rev-vdW-DF2": -0.91, "optB88-vdW": -1.24}, {"member": "aniline", "r²SCAN+rVV10": -0.82, "rev-vdW-DF2": -0.67, "optB88-vdW": -0.96}, {"member": "hexyne [3-hexyne]", "r²SCAN+rVV10": -1.08, "rev-vdW-DF2": -0.87, "optB88-vdW": -1.19}, {"member": "pyridine", "r²SCAN+rVV10": -0.68, "rev-vdW-DF2": -0.56, "optB88-vdW": -0.8}]}, {"quantity": "the energy of the fastest reaction's top on the layer with one molecule missing, from the reactants, in eV", "methods_and_checks": ["Plane-wave PAW DFT on slabs in the DFT code. Learned potentials proposed the structures, r²SCAN+rVV10 converged them, and any other method is a single point on those. Energies have no zero-point terms. Each member has the fastest of its searched reactions, by transition-state theory at 250 °C and 10 Pa, so the sort can change along the series. A product can fall back until its by-product leaves, or until a further step uses it up, which is assumed to take a second. An H atom that splits off an arriving molecule on a metal is assumed not to return. The layer is one packing in a small periodic cell, on an ideal slab, and a missing molecule repeats in every cell. A real layer has a range of gaps, and boundaries and dirt, and can spread aside to make room. A co-reactant can also change it, as by hydrolysing a silane's remaining ligands. So these numbers don't say whether a real film grows. No barrier in a layer has been checked against a measurement. Forty cases on layers were searched again, from another seed and with twice the effort. In r²SCAN+rVV10, 76 bound states moved by 0.06 eV on average (5% of the binding), and three were lower by 0.2 to 0.9 eV. 126 reactions' tops moved by 0.15 eV (13% of their mean distance from the gas's level): 12 were lower by 0.2 to 1.3 eV, and 14 higher by 0.2 to 1.0. So the fastest rate at 250 °C moved over a hundredfold on 17 of 75 faces. Both searches share their potentials and their rules for sites, and can miss the same path. These are calculated steps on ideal slabs, and no forecast of whether or where a film grows, even where the methods agree. A rule that we built on such steps called 22 of 50 published cases of selective deposition rightly (44%), where always saying “no selectivity” gets 25. Our TaN(100) has only three planes, which may be too few. "], "members": [{"member": "AcOH [acetic acid]", "note": "Ru(EtCp)₂ → C₁₄H₁₇Ru* + H*, by C–H scission, on the face's metal atoms.", "r²SCAN+rVV10": 0.25, "rev-vdW-DF2": 0.64, "optB88-vdW": 0.23}, {"member": "BuSH [butanethiol]", "note": "Ru(EtCp)₂ → C₁₄H₁₇Ru* + H*, by C–H scission, on the face's metal atoms. Its top is a constrained structure, and no saddle.", "r²SCAN+rVV10": 1.04, "rev-vdW-DF2": 1.32, "optB88-vdW": 0.86}, {"member": "Si(nPr)(OMe)₃ [trimethoxy(propyl)silane]", "note": "Ru(EtCp)₂ → C₁₄H₁₇Ru* + H*, by C–H scission, on the face's metal atoms. The single point of the reaction's top lies 0.06 eV below the run that made its structure, so the two are probably in different electronic states.", "r²SCAN+rVV10": 0.14, "rev-vdW-DF2": 0.39, "optB88-vdW": -0.03}, {"member": "SiMe₂(NMe₂)₂ [bis(dimethylamino)dimethylsilane]", "note": "Ru(EtCp)₂ → C₁₄H₁₇Ru* + H*, by C–H scission, with the H going to the face's N. Its top is a constrained structure, and no saddle. ", "r²SCAN+rVV10": -0.09, "rev-vdW-DF2": 0.23, "optB88-vdW": -0.04}, {"member": "SiMe₃(NMe₂) [(dimethylamino)trimethylsilane]", "note": "Ru(EtCp)₂ → C₁₄H₁₇Ru* + H*, by C–H scission, on the face's metal atoms.", "r²SCAN+rVV10": -0.02, "rev-vdW-DF2": 0.15, "optB88-vdW": -0.12}, {"member": "aniline", "note": "Ru(EtCp)₂ → C₁₄H₁₇Ru* + H*, by C–H scission, on the face's metal atoms.", "r²SCAN+rVV10": 0.56, "rev-vdW-DF2": 0.9, "optB88-vdW": 0.57}, {"member": "hexyne [3-hexyne]", "note": "Ru(EtCp)₂ → C₁₄H₁₇Ru* + H*, by C–H scission, on the face's metal atoms.", "r²SCAN+rVV10": 0.3, "rev-vdW-DF2": 0.57, "optB88-vdW": 0.28}, {"member": "pyridine", "note": "Ru(EtCp)₂ → C₁₄H₁₇Ru* + H*, by C–H scission, on the face's metal atoms. Its top is a constrained structure, and no saddle.", "r²SCAN+rVV10": 1.09, "rev-vdW-DF2": 1.26, "optB88-vdW": 0.98}]}]}